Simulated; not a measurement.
{"film": "amorphous ZnSnO₃", "gas": "HCl", "bond": "Zn–O", "reaction": "Zn–O + HCl → Zn–Cl + H–O", "method": "Plane-wave PAW DFT in VASP 6.6.1, at Γ, in fixed periodic cells with one molecule and no spin. The learned potential PET-MAD, with D3(BJ), proposed paths from each bond's roomiest sides, chose the bonds that DFT repeats, and chose the optimiser's steps. r²SCAN+rVV10 converged every minimum and saddle on its own forces at 400 eV, and relaxed down both sides of each saddle. Vibrations, and the energies that an outcome or a doubt quotes, are also at those settings. The other energies are single points at those structures, at 600 eV and with harder PAW datasets for most non-metals, in r²SCAN+rVV10, r²SCAN, rev-vdW-DF2 and PBE0-D3(BJ), of which the last three may prefer other structures. The top and the products were also tried as a triplet and with opposed spins, in r²SCAN+rVV10.", "cells": "The film is modelled by 6 periodic cells, with no surface, which were chosen from 8 for a low energy and a wide gap. First the learned potential PET-MAD-S 1.6 quenched them from the melt at a median of about 60 K/ps, with springs to keep hot anions from pairing. r²SCAN, in an earlier build of our DFT code, then aged each by keeping whichever of over 100 local disturbances lowered it, and r²SCAN+rVV10 relaxed it to zero stress. This record uses 2 of them, with their atoms relaxed again in VASP.", "atoms_in_a_cell": {"O": 63, "Sn": 21, "Zn": 21}, "check_against_measurements": "These reactions missed our check against the literature, which is thin, and covers only H₂O and H₂ at Si–O, Ge–O, Si–Si and Si–N. With zero-point energies, r²SCAN+rVV10's lowest energies of reaction were 0.5 to 1.6 eV under four measured enthalpies, in silica, a sodium silicate and amorphous silicon, with one sign right. That mean error of 1.1 eV, or 530% of their size, misses both our first mark of 35% and the looser 0.3 eV that replaced it. Looking afterwards, we found each measured value between our lowest and typical ones, so these quickly made cells' most strained bonds are probably weaker than those that such measurements see. Only two of three measured orders were right, as H₂ came out harder to free from silicon than from its nitride. Two barriers met their mark of 25% on average, which says little: H₂'s release from silicon was 36% too high, and SiO₂'s typical barrier for H₂O matched a value that a model only extrapolates from the growth of cracks.", "known_errors": "In 14 such reactions of small molecules, all four functionals put the top too low against CCSD(T), by 0.16 to 0.23 eV on average (12 to 18%). So their agreement doesn't bound the error, and a rate may be 10³ to 10⁴ times too high at 25 °C, though tunnelling would raise the true one. Their energies of reaction were 0.03 to 0.05 eV off (4 to 8%). At 26 bonds in films, none of them a sulphide or selenide, our second DFT code agreed in r²SCAN+rVV10 to about 0.01 eV (1 to 2%). So did a 2×2×2 mesh, but for In₂O₃ and silicon's Si–Si, where it was 0.05 to 0.08 eV higher (3 to 13%). The search can miss the molecule's lowest pose near a bond, which leaves a barrier too low. The rest is by the learned potential. In a cell twice as wide, tops moved by 0.05 eV on average (3%) and products by 0.08 eV (13%), mostly down. The choice of random bonds leaves a typical value unsure by about 0.2 eV (11% of a top, and 27% of an energy of reaction), and a lowest value depends on these cells' few most strained bonds. The search is less sure in a film with a metal. In three of six such cases, twice the effort found a top or products 0.3 to 0.4 eV lower (about half the lowest values' mean size). It moved medians by up to 0.4 eV (45% of their mean size) for H₂O, and by up to 1.9 eV (160%) for HBr in Al₂O₃, so a large molecule's typical values in a dense film mean little.", "definitions": "The molecule H–Y splits across one of the film's bonds M–X, to give M–Y and X–H. Here M is Zn, X is O, and Y is the molecule's Cl. At a metal, Y usually ends among several cations, of which M is only one and needn't be the nearest, so a film's different bonds can give much the same products. Energies over the free gas include the strain of making room in a cell of fixed volume, which a surface would spare, and which can outweigh the bonds' own energies in a dense film or for a large molecule. The molecule reacts alone, inside the film. A second molecule, a surface, a charge or a radical can lower the barrier greatly. Other reactions, as where H goes to an atom that isn't bonded to M, weren't searched, and may be easier or end lower. These products too may lie lower once they have moved further apart. The top is the path's highest saddle, and the barrier counts from the lowest minimum found before it, which is usually the intact molecule near the bond or bound to M. Its way through the film to that minimum isn't included, and may be the slower step. The potential also proposed other forms of the molecule and of the products near the path's two ends, and the ways between those and the path weren't followed. The energy of reaction is that of the products' lowest form found. Where the film relaxed lower once the gas was taken away, energies count from that. Rates are for one bond, by harmonic transition-state theory, with no tunnelling or back reaction. Only the molecule, M, X and X's own H vibrate, none more softly than 60 cm⁻¹. A prefactor goes with the barrier as given, and so holds the zero-point term. The rate at 1 bar is the rate once there times the chance that a molecule is there, in equilibrium with an ideal gas, and free energies have each gas at 1 bar. The film needn't last at these temperatures.", "search": "The cells have 145 such bonds. The potential searched 16 at random, and 16 more whose tops or products were their cell's lowest in a quicker look at the rest. At the random ones it found the molecule falling apart once it was put there at 10, the molecule splitting at another bond first at 3 and products that didn't last at 3. Those counts aren't DFT's.", "summary_eV": {"the lowest top over the free gas": {"note": "Of the 4 bonds studied, the molecule falls apart with no barrier once it's put there at 1 and falls apart from a start with the bond already open at 3. The lowest start from which it falls apart lies about 1.1 eV over the free gas, in r²SCAN+rVV10. By the potential, the molecule splits at another bond first at 3 of 16 random bonds, so it may have easier ways to react."}, "the barrier at the bond with the lowest top": {"note": "Of the 4 bonds studied, the molecule falls apart with no barrier once it's put there at 1 and falls apart from a start with the bond already open at 3. By the potential, the molecule splits at another bond first at 3 of 16 random bonds, so it may have easier ways to react."}, "the lowest energy of reaction": {"r²SCAN+rVV10": -0.62, "r²SCAN": -0.23, "rev-vdW-DF2": -0.16, "PBE0-D3(BJ)": -0.8, "note": "With the gas taken from the path's start, the film relaxes to a form 0.23 eV over its first, so energies over the bare film may be too high by as much."}, "a typical top over the free gas": {"note": "Of the 2 typical bonds studied, the molecule falls apart with no barrier once it's put there at 1 and falls apart from a start with the bond already open at 1."}, "a typical barrier": {"note": "None is given at a metal, where it would mostly measure dragging a bound molecule from another cation to a crowded bond."}, "a typical energy of reaction": {"r²SCAN+rVV10": 0.54, "r²SCAN": 0.92, "rev-vdW-DF2": 1.05, "PBE0-D3(BJ)": 0.37, "note": "It's over 2 bonds. The potential found a path of this reaction's own at only 10 of 16 random bonds. M and X stay bonded at 1 of them. A doubt at one of them: It isn't known whether the film goes back to what it was once the gas is taken away. A doubt at one of them: It isn't known whether the film goes back to what it was once the gas is taken away."}}, "methods_agree_on": {"the sign of the lowest energy of reaction": true, "the sign of a typical energy of reaction": true, "the order of their energies of reaction": true}, "bonds": [{"cell": 1, "atoms_M_and_X": [86, 46], "chosen_for": "being typical", "outcome": "Once put beside the bond, the molecule falls apart with no barrier. It was let go from a structure that the potential had relaxed with the molecule held together, which is no minimum, and which r²SCAN+rVV10 at 400 eV puts about 2.5 eV over the free gas. The products' lowest form is 0.93 eV under the path's own end. M and X stay bonded in the products.", "over_the_free_gas_and_the_bare_film_eV": {"products": {"r²SCAN+rVV10": 0.28, "r²SCAN": 0.67, "rev-vdW-DF2": 0.81, "PBE0-D3(BJ)": 0.13}}, "r²SCAN+rVV10": {"zero-point_energies_to_add_eV": {"products": 0.18}, "bare_film": {"M's_neighbours_Å": "O 1.93, O 1.93, O 2.06, O 2.19", "X's_neighbours_Å": "Zn 1.93, Zn 1.99, Sn 2.13, Zn 2.32", "angles_at_X_from_M_degrees": [110, 119, 126], "distances_Å": {"M–X": 1.93}, "Bader_charges": {"M": 1.32, "X": -1.26}, "gap_at_Γ_eV": {"r²SCAN+rVV10": 1.24, "PBE0-D3(BJ)": 3.16}}, "products": {"distances_Å": {"M–X": 2.06, "M–Y": 2.26, "Y–H": 3.89, "X–H": 1.0}, "Bader_charges": {"M": 1.29, "X": -1.29, "Y": -0.64, "H": 0.65}, "Y's_neighbours_Å": "Zn 2.26, Zn 2.36, Zn 2.50", "other_bonds_changed": {"made": {"O–Sn": 1, "O–Zn(M)": 1, "O–Zn": 2, "Zn–Cl(Y)": 2}, "parted": {"O–Sn": 3}}, "gap_at_Γ_eV": {"r²SCAN+rVV10": 1.04, "PBE0-D3(BJ)": 2.98}}, "atoms_about_M_in_the_products_Å": "Zn(M) 0.00 0.00 0.00; O -1.44 -0.44 -1.31; O -0.77 1.82 0.47; O(X) 1.63 -0.19 1.24; O 1.51 -0.65 -1.27; Cl(Y) -1.06 -1.27 1.53; Zn 1.58 1.34 -1.58; H(H) 2.47 0.26 0.95; O 1.98 2.59 -0.05; O 0.76 -3.20 0.85; Zn 1.25 -0.01 3.21; Sn 2.38 -2.15 1.45; O 0.94 2.06 2.94; Sn 3.62 -0.80 -1.37; O 3.95 0.30 0.45; O 1.58 -1.88 3.24; Zn -2.75 -0.83 3.12; Zn -0.26 -3.34 2.66; O -3.79 -1.75 1.68; Zn -3.01 -3.37 0.82; O 3.08 0.59 3.60; Zn 4.18 2.01 1.34; O -1.62 -2.26 4.13", "rates": {"25 °C": {"free_energy_of_reaction_eV": 0.92}, "400 °C": {"free_energy_of_reaction_eV": 1.55}, "900 °C": {"free_energy_of_reaction_eV": 2.38}}}, "doubts": ["It isn't known whether the film goes back to what it was once the gas is taken away."]}, {"cell": 1, "atoms_M_and_X": [103, 4], "chosen_for": "being typical", "no_result": "r²SCAN+rVV10 gave no result here. The products fell back."}, {"cell": 2, "atoms_M_and_X": [92, 62], "chosen_for": "being typical", "outcome": "With the bond already open, the molecule falls apart. It was let go from a structure that the potential had relaxed with the molecule held together, which is no minimum, and which r²SCAN+rVV10 at 400 eV puts about 2.6 eV over the free gas. ", "over_the_free_gas_and_the_bare_film_eV": {"products": {"r²SCAN+rVV10": 0.8, "r²SCAN": 1.18, "rev-vdW-DF2": 1.3, "PBE0-D3(BJ)": 0.62}}, "r²SCAN+rVV10": {"zero-point_energies_to_add_eV": {"products": 0.18}, "bare_film": {"M's_neighbours_Å": "O 2.00, O 2.02, O 2.10, O 2.13, O 2.14, O 2.25", "X's_neighbours_Å": "Zn 1.96, Sn 2.05, Zn 2.10, Zn 2.13", "angles_at_X_from_M_degrees": [89, 107, 148], "distances_Å": {"M–X": 2.1}, "Bader_charges": {"M": 1.35, "X": -1.26}, "gap_at_Γ_eV": {"r²SCAN+rVV10": 1.22, "PBE0-D3(BJ)": 3.13}}, "products": {"distances_Å": {"M–X": 3.15, "M–Y": 2.48, "Y–H": 2.4, "X–H": 1.02}, "Bader_charges": {"M": 1.32, "X": -1.31, "Y": -0.66, "H": 0.67}, "Y's_neighbours_Å": "Zn 2.26, Zn 2.48, Zn 2.49", "other_bonds_changed": {"made": {"Zn–Cl(Y)": 2}}, "gap_at_Γ_eV": {"r²SCAN+rVV10": 1.14, "PBE0-D3(BJ)": 3.01}}, "atoms_about_M_in_the_products_Å": "Zn(M) 0.00 0.00 0.00; O -0.14 -0.86 1.78; O -1.79 -0.64 -0.61; O -0.94 1.72 0.45; O 1.27 -1.51 -0.42; O 1.82 0.91 0.84; Cl(Y) -0.19 0.63 -2.39; H(H) 2.01 1.19 -1.63; Sn 0.45 3.00 -0.11; O(X) 1.70 2.15 -1.55; Sn 2.00 -1.67 -2.32; O 2.98 0.08 -2.12; O -2.63 1.95 -1.86; Zn -1.00 -0.86 -3.88; O 0.86 -1.51 -3.91; Zn 0.88 2.65 -3.37; Zn 3.40 3.11 -1.33; O 2.01 4.37 -0.62; O -0.98 2.92 -4.08; O 1.93 1.43 -4.58; Sn 3.74 0.87 -3.87; O 4.24 2.60 -2.94", "rates": {"25 °C": {"free_energy_of_reaction_eV": 1.44}, "400 °C": {"free_energy_of_reaction_eV": 2.09}, "900 °C": {"free_energy_of_reaction_eV": 2.95}}}, "doubts": ["It isn't known whether the film goes back to what it was once the gas is taken away."]}, {"cell": 2, "atoms_M_and_X": [93, 27], "chosen_for": "a low top", "outcome": "With the bond already open, the molecule falls apart. It was let go from a structure that the potential had relaxed with the molecule held together, which is no minimum, and which r²SCAN+rVV10 at 400 eV puts about 1.3 eV over the free gas. The products' lowest form is 0.30 eV under the path's own end.", "over_the_free_gas_and_the_bare_film_eV": {"products": {"r²SCAN+rVV10": -0.34, "r²SCAN": 0.06, "rev-vdW-DF2": 0.09, "PBE0-D3(BJ)": -0.37}}, "r²SCAN+rVV10": {"zero-point_energies_to_add_eV": {"products": 0.17}, "bare_film": {"M's_neighbours_Å": "O 1.93, O 2.01, O 2.01, O 2.36", "X's_neighbours_Å": "Sn 2.00, Zn 2.01, Sn 2.07", "angles_at_X_from_M_degrees": [98, 132], "distances_Å": {"M–X": 2.01}, "Bader_charges": {"M": 1.34, "X": -1.28}, "gap_at_Γ_eV": {"r²SCAN+rVV10": 1.22, "PBE0-D3(BJ)": 3.13}}, "products": {"distances_Å": {"M–X": 3.93, "M–Y": 2.36, "Y–H": 3.15, "X–H": 0.98}, "Bader_charges": {"M": 1.33, "X": -1.3, "Y": -0.66, "H": 0.63}, "Y's_neighbours_Å": "Zn 2.36, Zn 2.49, Sn 2.86", "other_bonds_changed": {"made": {"O–Sn": 3, "O–Zn": 1, "Sn–Cl(Y)": 1, "Zn–Cl(Y)": 1}, "parted": {"O–Sn": 2, "O–Zn": 1}}, "gap_at_Γ_eV": {"r²SCAN+rVV10": 1.2, "PBE0-D3(BJ)": 3.08}}, "atoms_about_M_in_the_products_Å": "Zn(M) 0.00 0.00 0.00; O 0.81 -0.65 -1.75; O 1.46 -1.03 0.99; O 0.88 1.79 -0.50; O -0.50 0.45 2.20; O -0.85 -2.08 -0.53; Cl(Y) -2.16 0.78 -0.54; Sn -0.53 -1.93 -2.53; O -2.99 -1.46 1.26; O(X) -2.46 -1.08 -2.87; O -1.57 3.28 -1.67; H(H) -3.09 -1.63 -2.35; Zn -4.19 -0.63 -0.20; O -0.32 -0.85 -4.30; Sn -3.27 0.80 -3.18; O -3.91 -2.58 -0.84; O -1.64 -3.59 -2.76; O -4.73 0.14 -1.96; O -4.32 0.14 -4.84; O -3.09 -2.68 -5.29", "rates": {"25 °C": {"free_energy_of_reaction_eV": 0.27}, "400 °C": {"free_energy_of_reaction_eV": 0.87}, "900 °C": {"free_energy_of_reaction_eV": 1.64}}}, "doubts": ["Some of these results are doubtful; see the notes after them."], "notes_on_the_results": {"doubts": ["With the gas taken from the path's start, the film relaxes to a form 0.67 eV over its first, so energies over the bare film may be too high by as much."]}}, {"cell": 2, "atoms_M_and_X": [97, 60], "chosen_for": "being typical", "no_result": "r²SCAN+rVV10 gave no result here. The products didn't come to rest."}, {"cell": 2, "atoms_M_and_X": [100, 25], "chosen_for": "a low top and low products", "outcome": "With the bond already open, the molecule falls apart. It was let go from a structure that the potential had relaxed with the molecule held together, which is no minimum, and which r²SCAN+rVV10 at 400 eV puts about 1.1 eV over the free gas. ", "over_the_free_gas_and_the_bare_film_eV": {"products": {"r²SCAN+rVV10": -0.62, "r²SCAN": -0.23, "rev-vdW-DF2": -0.16, "PBE0-D3(BJ)": -0.8}}, "r²SCAN+rVV10": {"zero-point_energies_to_add_eV": {"products": 0.17}, "bare_film": {"M's_neighbours_Å": "O 2.00, O 2.01, O 2.10, O 2.14", "X's_neighbours_Å": "Zn 2.00, Sn 2.02, Sn 2.06", "angles_at_X_from_M_degrees": [102, 117], "distances_Å": {"M–X": 2.0}, "Bader_charges": {"M": 1.34, "X": -1.28}, "gap_at_Γ_eV": {"r²SCAN+rVV10": 1.22, "PBE0-D3(BJ)": 3.13}}, "products": {"distances_Å": {"M–X": 3.12, "M–Y": 2.35, "Y–H": 2.06, "X–H": 0.98}, "Bader_charges": {"M": 1.3, "X": -1.28, "Y": -0.64, "H": 0.6}, "Y's_neighbours_Å": "Zn 2.35, Sn 2.56", "other_bonds_changed": {"made": {"O–Sn": 3, "O–Zn": 1, "O(X)–Zn": 1, "Sn–Cl(Y)": 1}, "parted": {"O–Sn": 1, "O(X)–Sn": 1, "O–Zn": 1}}, "gap_at_Γ_eV": {"r²SCAN+rVV10": 1.4, "PBE0-D3(BJ)": 3.29}}, "atoms_about_M_in_the_products_Å": "Zn(M) 0.00 0.00 0.00; O -1.66 -0.82 0.60; O 1.63 -0.75 -0.82; O -1.24 0.53 -1.69; O 0.71 -0.65 1.96; Cl(Y) -0.17 2.35 0.06; H(H) 1.75 1.97 0.71; Zn 2.06 -1.66 0.91; O -0.35 -2.90 -0.49; Zn 0.24 -1.98 -2.22; O(X) 2.35 1.55 1.36; O -0.84 1.68 2.77; Sn 1.18 1.02 2.97; O 2.18 2.04 -1.55; Sn -1.92 4.21 0.24; O 4.38 1.78 -0.35; O 1.49 3.07 3.38; O 2.94 0.49 3.84; O -0.20 4.80 1.23; Sn 3.40 3.55 -0.89; Zn 3.17 3.22 2.41; O 3.09 4.40 0.90", "rates": {"25 °C": {"free_energy_of_reaction_eV": 0.0}, "400 °C": {"free_energy_of_reaction_eV": 0.6}, "900 °C": {"free_energy_of_reaction_eV": 1.38}}}, "doubts": ["Some of these results are doubtful; see the notes after them."], "notes_on_the_results": {"doubts": ["With the gas taken from the path's start, the film relaxes to a form 0.23 eV over its first, so energies over the bare film may be too high by as much."]}}, {"cell": 2, "atoms_M_and_X": [104, 13], "chosen_for": "being typical", "no_result": "r²SCAN+rVV10 gave no result here. The products didn't come to rest."}], "run_times": ["a relaxation of the film alone, in VASP, with no result: 4,453 s on 16 vCPUs (Intel Xeon).", "r²SCAN+rVV10 relaxation of the film alone, in VASP, 2 runs (105 atoms): 911 to 3,166 s each on 16 vCPUs (AMD EPYC).", "a search for the reaction's paths with the learned potential PET-MAD and D3(BJ), 2 runs (107 atoms): 4,512 to 5,478 s each on 8 vCPUs (Intel Xeon).", "r²SCAN+rVV10 search for the saddle and its two sides, in VASP, with the learned potential PET-MAD choosing the steps, 7 runs (107 atoms): 1,434 to 19,713 s each on 16 vCPUs (AMD EPYC).", "r²SCAN+rVV10 relaxation of the products, in VASP, with the learned potential PET-MAD choosing the steps, 8 runs (107 atoms): 477 to 7,409 s each on 16 vCPUs (AMD EPYC, Intel Xeon).", "single points in r²SCAN+rVV10, then rev-vdW-DF2, then r²SCAN, then PBE0-D3(BJ), in VASP, 7 runs (2 to 107 atoms): 176 to 11,954 s each on 16 vCPUs (AMD EPYC, Intel Xeon).", "r²SCAN+rVV10 vibrations of the reacting atoms, by finite differences, in VASP, 8 runs (105 to 107 atoms): 2,756 to 13,639 s each on 16 vCPUs (AMD EPYC, Intel Xeon).", "r²SCAN+rVV10 single points with no spin, opposed spins and as a triplet, in VASP, 4 runs (107 atoms): 1,933 to 7,769 s each on 16 vCPUs (AMD EPYC, Intel Xeon).", "r²SCAN+rVV10 relaxation of the film once the gas is taken out, in VASP, with the learned potential PET-MAD choosing the steps, 5 runs (105 atoms): 1,149 to 6,527 s each on 16 vCPUs (AMD EPYC, Intel Xeon).", "r²SCAN+rVV10 relaxation and vibrations of the free gas, in VASP (2 atoms): 303 s on 16 vCPUs (Intel Xeon)."]}